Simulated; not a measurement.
{"formula": "Ag2Au4Ga", "space_group": "C2/m", "property": "Bader charges", "method": {"name": "r²SCAN, with Bader's analysis of the density", "program": "our DFT code", "known_error": "In our tests on over 100 crystals, our DFT code's and VASP's mean charges of an element differed by 0.01 e in the median, and by about 0.3 e at most, in perchlorates, where our DFT code's match a calculation with all the electrons."}, "notes": ["Sites are numbered by element in the order of the structure's list, and are given only where an element's atoms differ by 0.05 e or more.", "A Bader charge is not an oxidation state: in a salt it's usually smaller, and in an alloy it also counts how the atoms share the space.", "Our own script averages the atoms' charges, and gives any maximum of the density on a bond between two like atoms of a non-metal or metalloid to those atoms.", "Electrons between the atoms, as in an electride, count as an atom's unless the density has a maximum there.", "The values leave out spin–orbit coupling."], "structure": {"cell": {"a": 14.677, "b": 2.9, "c": 6.52, "beta": 115.54}, "sites": [["Ag", "4i", 0.2299, 0, 0.1908], ["Au", "4i", 0.0899, 0, 0.7287], ["Au", "4i", 0.3923, 0, 0.6381], ["Ga", "2a", 0, 0, 0]], "relaxed_in": "r²SCAN", "starting_structure": "a calculated one from the Alexandria database"}, "values": {"mean_charges_e": {"Ag": 0.2, "Au": -0.27, "Ga": 0.69}, "charges_of_unlike_sites_e": {"Au1": -0.25, "Au2": -0.3}, "mean_basin_volumes_Å3": {"Ag": 17.1, "Au": 19.6, "Ga": 12.7}}, "ground_state": {"method": "r²SCAN", "program": "our DFT code", "energy_above_hull_meV_per_atom": 72, "magnetic_order": "none"}, "run_times": {"this_property": ["Our DFT code, r²SCAN single point with Bader charges (7 atoms, 784 k-points): 12 s on 16 vCPUs (Intel Xeon)."]}}